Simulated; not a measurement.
{"formula": "CaBi2", "space_group": "Cmcm", "property": "sound speeds, the Debye temperature, and rough estimates of the thermal conductivity", "method": {"name": "Christoffel's equation for sound, starting from the crystal as relaxed in MS2", "program": "VASP 6.6.1", "run_in": "MS2", "by_quantity": ["Debye temperature, longitudinal speed of sound, transverse speed of sound: MS2, from the elastic constants"], "in_general": "The elastic constants, from strained cells in the ground state's own method, give the speeds and the Debye temperature. Cahill's model gives the conductivity of a glass, and Slack's formula a rough one for the crystal, with no scattering calculated and the anharmonicity guessed from Poisson's ratio. In our test on 51 measured crystals, with r²SCAN's elastic constants, Slack's was typically off by a factor of 2.6, either way. The ground state's own program gives the stresses. Our own scripts fit the elastic constants to them, and apply the published formulas."}, "structure": {"cell": {"a": 4.757, "b": 16.885, "c": 4.506}, "sites": [["Ca", "4c", 0, 0.0985, 0.25], ["Bi", "4c", 0, 0.434, 0.25], ["Bi", "4c", 0, 0.7416, 0.25]], "relaxed_in": "MS2", "starting_structure": "a measured one from the Crystallography Open Database"}, "values": {"longitudinal_sound_speed_of_a_polycrystal_in_km/s": 2.93, "shear_sound_speed_of_a_polycrystal_in_km/s": 1.6, "Debye_mean_of_the_sound_speeds_in_km/s": 1.78, "highest_sound_speed_in_any_direction_in_km/s": 3.32, "lowest_sound_speed_in_any_direction_in_km/s": 1.3, "acoustic_impedance_of_a_polycrystal_in_MRayl": 24.6, "Debye_temperature_from_the_elastic_constants_in_K": 170, "least_lattice_thermal_conductivity_at_300_K_by_Cahill's_model_in_W/(m_K)": 0.34, "lattice_thermal_conductivity_at_300_K_by_Slack's_formula_in_W/(m_K)": null}, "notes_on_the_results": {"notes": ["Sound, from the elastic constants by VASP's MS2: in a polycrystal 2.93 km/s lengthwise and 1.60 in shear, from a bulk modulus of 43.3 GPa, a shear modulus of 21.6 GPa and a density of 8.40 g/cm³. Its acoustic impedance is 24.6 MRayl.", "The three waves' speeds in km/s are 3.00, 1.99 and 1.45 along a; 2.72, 1.70 and 1.45 along b; 2.92, 1.99 and 1.70 along c. Over all directions they range from 1.30 to 3.32.", "Debye temperature: 170 K, from a mean speed of 1.78 km/s, which is over the single crystal's directions and weights the slowest waves most.", "Cahill's model gives 0.34 W/(m K) at 300 K for the conductivity that its lattice would have as a glass, which is roughly the least that it could have.", "In MS2 it is a metal, whose electrons carry and scatter heat, so Slack's estimate is left out."]}, "run_times": {"this_calculation": ["The learned potential PET-OMat, finite-difference Hessian to precondition DFT's relaxation, 6 runs (6 atoms): 9 to 11 s each on 4 vCPUs (Intel Xeon), summing to 60 s.", "VASP, MS2 relaxation in a fixed cell for the elastic constants, 6 runs (6 atoms, 2,940 k-points): from 41 min to 78 min (both of those: 3 steps) on 32 vCPUs, summing to 5.8 h.", "Together these used 185 vCPU-hours."]}}